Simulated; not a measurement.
{"formula": "LaPdCuGe2", "space_group": "I-4m2", "property": "relaxed structure and formation energy", "method": {"name": "r²SCAN", "program": "dft", "known_error": "On alloys and other crystals with few anions or none in our tests, it missed measured formation enthalpies by 0.05 eV per atom and volumes by 1.5% on average. Its competing phases and elements may have used any of our builds. Put on one zero, their energies agreed within 0.13 meV per atom in nine of ten, but about one magnetic run in fifty ended in another state."}, "notes": ["A learned potential took the relaxation's first steps, and DFT finished it. No distortion of lower symmetry was looked for, except any that an order of spins or orbitals brings, so the crystal may be unstable against one.", "The hull is built from a list of measured and predicted phases of these elements, in the same method. Most of those were relaxed by a learned potential and then loosely by DFT, which in a few left the potential's cell as it was.", "In our tests the cohesive energies of 22 transition metals missed by 0.4 eV per atom on average, and a compound carries its elements' errors in proportion.", "The states at the Fermi level are averaged over about 0.1 eV.", "The formation energy is relative to double hcp La, fcc Pd (ferromagnetic in r²SCAN, unlike the real metal; the moments lower that metal by about 10 meV per Pd atom), fcc Cu and diamond Ge.", "Our list of phases has no other structure of this formula, so none was compared."], "structure": {"cell": {"a": 4.303, "c": 10.182}, "sites": [["La", "2a", 0, 0, 0], ["Pd", "2c", 0, 0.5, 0.25], ["Cu", "2d", 0, 0.5, 0.75], ["Ge", "4e", 0, 0, 0.3756]], "relaxed_in": "r²SCAN", "before_relaxation": {"source": "a calculated one from the Alexandria database", "space_group": "I-4m2", "cell": {"a": 4.309, "c": 10.336}, "sites": [["La", "2a", 0, 0, 0], ["Pd", "2c", 0, 0.5, 0.25], ["Cu", "2d", 0, 0.5, 0.75], ["Ge", "4e", 0, 0, 0.3775]]}}, "values": {"formation_energy_eV_per_atom": -0.742, "energy_above_hull_meV_per_atom": 2, "cohesive_energy_eV_per_atom": 4.68, "band_gap_eV": 0.0, "states_at_fermi_level_per_eV_per_atom": 0.36, "unenhanced_sommerfeld_coefficient_mJ_per_K2_per_mol_of_atoms": 0.84, "density_g_per_cm3": 8.0, "volume_Å3_per_atom": 18.85, "magnetic_order": "none", "dimensions_of_bonding": 3, "is_polar": false, "nearest_neighbours_Å": {"Cu–Ge": 2.5, "Pd–Ge": 2.5, "La–Ge": 3.3}, "neighbours": {"La": "8 Ge at 3.30 Å, 4 Pd at 3.33 Å and 4 Cu at 3.33 Å [2 more Ge at 3.82 Å]", "Pd": "4 Ge at 2.50 Å, 4 Cu at 3.04 Å and 4 La at 3.33 Å", "Cu": "4 Ge at 2.50 Å, 4 Pd at 3.04 Å and 4 La at 3.33 Å", "Ge": "2 Pd at 2.50 Å, 2 Cu at 2.50 Å, 1 Ge at 2.53 Å and 4 La at 3.30 Å [1 more La at 3.82 Å]"}, "lowest_mixture_of_other_formulas": [{"formula": "LaCu2Ge2", "space_group": "I4/mmm", "share_of_atoms": 0.5, "formation_energy_eV_per_atom": -0.601, "structure_is_from": "the Materials Project"}, {"formula": "LaPd2Ge2", "space_group": "I4/mmm", "share_of_atoms": 0.5, "formation_energy_eV_per_atom": -0.886, "structure_is_from": "the Materials Project"}], "energy_above_that_mixture_meV_per_atom": 2}, "notes_on_the_results": {"notes": ["No lower state came from starting with parallel or opposed spins."]}, "run_times": {"relaxation_and_ground_state": ["The learned potential PET-MAD, first guess at the structure, which DFT may not use (5 atoms): 11 s on 4 vCPUs (Intel Xeon).", "r²SCAN single point, 11 runs: from 8 s (5 atoms, 400 k-points, light settings) to 34 s (10 atoms, 216 k-points, spin-polarised, light settings) on 4 vCPUs (AMD EPYC), summing to 2.5 min.", "r²SCAN single point (10 atoms, 256 k-points, spin-polarised, light settings): 16 s on 16 vCPUs (AMD EPYC).", "r²SCAN relaxation, 2 runs (5 atoms): 16 s (400 k-points, 5 steps) and 20 s (972 k-points, 4 steps) on 4 vCPUs (AMD EPYC).", "r²SCAN single point with band energies (5 atoms, 512 k-points, bands at 199 k-points): 22 s on 4 vCPUs (AMD EPYC).", "Together these used 19 vCPU-minutes."]}}